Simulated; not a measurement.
{"formula": "NiPtCu2", "space_group": "C2/m", "property": "magnetic ground state among collinear orders", "method": {"name": "r²SCAN", "program": "dft", "known_error": "On metals of V to Ni other than oxides and halides in our tests, it told rightly whether a magnet has a net moment or is an antiferromagnet in 82 of 96, made strong magnets' net moments 14% too large on average, and gave moments to 13 of 22 that have no magnetic order. Its competing phases and elements may have used any of our builds. Put on one zero, their energies agreed within 0.13 meV per atom in nine of ten, but about one magnetic run in fifty ended in another state."}, "notes": ["The moments are spins alone, and a site's is that within a sphere whose radius is about 0.4 of its atom's shortest bond.", "The values leave out spin–orbit coupling.", "Plain r²SCAN's moments in the antiferromagnetic metals that we tested were about right where the measured ones are large, but 1 to 2 μB too high where those are about 2 μB or less. Plain r²SCAN also gives moments, small or large, to many metals that have no magnetic order."], "caution": "Some of these results are doubtful; see the notes after them.", "structure": {"cell": {"a": 8.574, "b": 2.646, "c": 4.416, "beta": 101.49}, "sites": [["Ni", "2a", 0, 0, 0], ["Pt", "2d", 0, 0.5, 0.5], ["Cu", "4i", 0.2539, 0, 0.7611]], "relaxed_in": "r²SCAN", "starting_structure": "a calculated one from the Alexandria database"}, "values": {"magnetic_order": "antiferromagnetic", "kind_of_order_is_decided_in_this_method": false, "net_moment_μB_per_formula_unit": 0.0, "site_moments_μB": {"Ni": [0.32, -0.32]}, "list_of_orders": [{"order": "the ground state's order (spins opposed in all of the Ni–Ni pairs at 2.64 Å)", "energy_meV_per_magnetic_atom": -1.0}, {"order": "no moments", "energy_meV_per_magnetic_atom": 0}]}, "ground_state": {"method": "r²SCAN", "program": "dft", "energy_above_hull_meV_per_atom": 43}, "notes_on_the_results": {"notes": ["By their coarse meshes of k-points, the list's energies can be several meV off.", "The magnetic order is undecided, since the lowest states are too close to rank with confidence. The values are for one of them. Spins are opposed in all of the Ni–Ni pairs at 2.65 Å. The spins form alternating (110) layers, 2.5 Å apart. Only some starts reach its moments, and DFT often gives such a metal moments that the real one lacks, so this one's may not be real.", "This is the lowest state found from eight collinear starts. The list's distances and energies, per Ni, are from rougher runs with fewer k-points, on the structure relaxed from parallel spins. With the two compared states relaxed and with the full k-points, this state lies 2.3 meV per Ni below the state without moments."]}}